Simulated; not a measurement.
{"reaction": "[TaO(C₃H₂O₄)(OH)₂(H₂O)]⁻ ⇌ [TaO(C₃H₂O₄)(OH)₃]²⁻ + H⁺", "what": "Loss of a proton from Ta(V) with 1 × malonate, at a net charge of −1", "ligand": {"name": "malonate", "as_a_neutral_molecule": "C₃H₄O₄", "SMILES_without_its_movable_protons,_and_with_its_donors_numbered": "[O-:1]C(=[O:2])CC([O-:3])=[O:4]"}, "about": "An equilibrium in water at 25 °C and infinite dilution, of the sort that decides what wet etches, cleans and polishes dissolve and keep in solution. A complex here has one central atom, and is given in its lowest form found, with whatever number of bound waters that has. Ions and ligands are crossed to fill series, so many of these species would really precipitate, polymerise or react further, or form too slowly to be seen, and none of that is considered.", "series": ["Loss of a proton from M(V) with 1 × malonate, at a net charge of −1", "Loss of a proton from Ta(V) with 1 × L, at a net charge of −1", "Loss of a proton from Ta(V) with n × malonate, at a net charge of −1", "Loss of a proton from Ta(V) with 1 × malonate, at a net charge of q"], "method": {"solvent": "There are two models of the water, both inside a continuum. The fuller one gives each solute 12 explicit outer waters, beyond any that are bound to its centre. The other has no outer waters. The continuum has no hydrogen bonds, and hydrates small or highly charged ions too weakly, so without outer waters a reaction that neutralises charge is often too favourable by many powers of ten.", "structures": "The learned potential OrbMol-v2, with a cheap continuum and corrections from DFT, searched the number of bound waters, the donors, the protons' places, the shape and the conformation. The lowest forms were then relaxed in B3LYP-D4 by PySCF, in C-PCM water with SMD's radii, with def2-SVP on H to F, def2-TZVP on heavier atoms (less the main groups' f functions), and diffuse functions on N, chalcogens and halogens. They were ranked by their free energy in ωB97M-V, the main method, less 8 kJ/mol for each bound water, which is our estimate of its gain from outer waters. The lowest was given outer waters, as were any close second and any likely form with one or two more bound waters, which may last only among outer ones. The lowest of those was then taken, by that method and the potential's vibrations, or by DFT's own where those were in doubt. It's used in every method. The model with no outer waters uses the form from which that cluster was begun, which needn't be its own lowest. Except under its clusters, a species is described below as it is with no outer waters.", "outer_waters": "The learned potential searched about 250 arrangements of the outer waters on that form, and B3LYP-D4 relaxed the whole of the likeliest cluster in which the solute keeps its protons and ligands. Its vibrations are from one-sided differences of DFT's forces, less the potential's estimate of their anharmonic error. A solute X has the chemical potential of X(H₂O)₁₂, less that of (H₂O)₁₂ at a twelfth of the liquid's concentration. One minimum so stands for the liquid's many arrangements. Bound waters may come off as it relaxes, which leaves more than 12 outer ones, and those further ones are subtracted at water's own chemical potential. The solute's conformation isn't searched again among the waters, so it may keep an inner hydrogen bond that they would really open. A free ligand, or an ion with only water's ligands, usually has the mean of two or three independent searches. Any CCSD(T) value with outer waters is ωB97M-V's, plus what CCSD(T) changes in the reaction without them, in which each proton is for this counted as H₃O⁺ less H₂O. There is none if a species has another form among the waters.", "free_energies": "All methods share the terms for nuclear motion: a rigid rotor with B3LYP-D4's unscaled harmonic vibrations, from differences of its forces, with Grimme's free-rotor entropy for modes under about 100 cm⁻¹. Small imaginary wavenumbers, which waters' nearly free turns often give, count as real. The terms include the spin's multiplicity and the symmetry number, which for a complex and its clusters is that of its donors on the nearest ideal polyhedron, halved if it's chiral and its ligand isn't. A linear complex has the whole molecule's, if that is larger. Other forms, conformers and orbital degeneracy aren't counted. Solutes are at 1 mol/L, and water is the pure liquid.", "stand_ins": "So it searched again, with a closed-shell element standing in for the centre, for the forms and outer waters of [TaO(C₃H₂O₄)(OH)₂(H₂O)]⁻, and for the forms and outer waters of [TaO(C₃H₂O₄)(OH)₃]²⁻. DFT relaxed both results with the real element, and the second was taken if it was clearly lower or a new form.", "energies": "Final energies are single points by PySCF, in the def2-TZVPD basis with density fitting, in SMD's continuum of water at 25 °C, with SMD18's radii for Br and I and at least 2 Å for each metal. Elements past Kr have def2's scalar-relativistic core potentials, and there is no other relativity, no spin–orbit coupling and no counterpoise correction. The second continuum is C-PCM, with 1.2 times the van der Waals radii (1.32 Å for H, and at least 2.4 Å for metals) and no surface tensions. The values in a vacuum are on the same structures. There most ions with two or more negative charges don't bind their last electrons, which only the basis holds in. CCSD(T) is a composite estimate of its basis limit in a vacuum, with ωB97M-V's solvation energy added: Hartree–Fock in quadruple zeta, MP2's correlation extrapolated from triple and quadruple zeta (both by PySCF), and Psi4's DLPNO-CCSD(T) less its local MP2 in triple zeta, with its normal cut-offs, but for a tight one on pairs and looser ones on triples. The bases are jun-cc-pV(n+d)Z for H, B to F and Al to Cl, cc-pwCVnZ for the d block, and aug-cc-pwCVnZ less its highest diffuse shell for the heavier p block, with core potentials from Cu on. The d block's outer cores and the heavier p block's d shells are correlated, and other cores are frozen. On 14 small reactions of ours, the local approximation was 0.014 eV (0.6% of their mean size) from canonical CCSD(T) on average, and at most 0.04 eV (3%), and bound every complex a little too weakly. The local approximation can err more for a metal's oxo ions than for other species. On seven such reactions it was within 0.04 eV of canonical CCSD(T) for four, and off by 1.0, 2.2 and 2.3 powers of ten for the rest, the last being for HMnO₄'s pKa with no outer waters, which it puts at −2.0 against the canonical −4.3 (about 50% off).", "water": "With outer waters, a water molecule's chemical potential is the step from (H₂O)₁₂ to (H₂O)₁₃, by the means of about 16 searches of each. Without them, it's that of one molecule in the continuum, at 55.34 mol/L.", "protons": "With outer waters, the proton's chemical potential is calculated, as the step from (H₂O)₁₂ to H⁺(H₂O)₁₂. Without them it isn't calculated: its hydration free energy is −1112.5 kJ/mol, which Tissandier and colleagues derived from measurements (as given by Kelly, Cramer and Truhlar, J. Phys. Chem. B 111, 408).", "properties": "Charges, spins and Wiberg's bond orders are of ωB97M-V's orbitals in SMD, in intrinsic atomic orbitals that are built on the free atoms' Hartree–Fock orbitals. The frontier levels are that calculation's too, where the lowest empty one is often a diffuse state, and the dipole is about the centre of mass.", "tests": "Of 464 species that were searched again with twice the starts, 13 came out over 14 kJ/mol lower with outer waters, which is 2.5 powers of ten in a constant, and 13 as much higher. The largest fall was 25 kJ/mol. Of 925 searches of outer waters on ions that had several, 1 ended over 25 kJ/mol above their middle one, or the lower of two. Such a stray is left out, but wouldn't be noticed in a complex with a ligand, which nearly always has only one. In 189 reactions with no outer waters, ωB97M-V/def2-QZVPPD was 2.9 kJ/mol from the main method on average (4.2% of their free energies' mean size). In 189 reactions with no outer waters, ωB97M-V by Psi4 was 0.9 kJ/mol from the main method on average (1.3% of their free energies' mean size).", "runs": "The runs below include those on rival forms, whose warnings needn't apply to the forms that are used."}, "results": [{"model": "with 12 outer waters", "equation": "[TaO(C₃H₂O₄)(OH)₂(H₂O)]⁻ ⇌ [TaO(C₃H₂O₄)(OH)₃]²⁻ + H⁺", "known_error": "Against 183 pKa values of complexes and oxoacids that were measured, or follow from measured constants, ωB97M-V's values with 12 outer waters were 1.6 powers of ten off on average (26% of their mean size), with a mean error of −0.3. The other methods' average misses were: PBE0-D3(BJ) 2.2, r²SCAN-D4 2.6, CCSD(T) 2.1 (on 81). Between like-charged cases that differ only in the ion or the ligand, the 1548 changes were off by 55% of their measured mean size, and 90% of the 1221 of a power of ten or more had the right sign. Within one oxidation state, the 563 changes were off by 80% of their measured mean size, and 85% of the 362 of a power of ten or more had the right sign. The check of ωB97M-V, whose marks were 2 powers of ten, 50% and 85%, was missed. For the 29 with this case's charges, the mean error was +0.0, with a standard deviation of 1.6. Too few have this ion or this ligand to give an error for those.", "scatter": "Independent searches of one solute's outer waters scatter by about 6 kJ/mol, which here is a standard deviation of about 1.4 in the value.", "pKa": {"ωB97M-V": 6.1, "PBE0-D3(BJ)": 5.2, "r²SCAN-D4": 4.3, "CCSD(T)": 7.6}, "agreement": "The 4 methods agree in sign, and span 3.3, or 54% of ωB97M-V's value. They share the structures and the model of the water, whose errors aren't in that spread."}, {"model": "with no outer waters", "equation": "[TaO(C₃H₂O₄)(OH)₂(H₂O)]⁻ ⇌ [TaO(C₃H₂O₄)(OH)₃]²⁻ + H⁺", "known_error": "Against 184 pKa values of complexes and oxoacids that were measured, or follow from measured constants, ωB97M-V's values with no outer waters were 3.7 powers of ten off on average (61% of their mean size), with a mean error of −1.6. The other methods' average misses were: PBE0-D3(BJ) 3.7, r²SCAN-D4 3.6, LC-ωPBE-D3(BJ) 3.8, CCSD(T) 4.3 (on 98). Between like-charged cases that differ only in the ion or the ligand, the 1583 changes were off by 91% of their measured mean size, and 87% of the 1256 of a power of ten or more had the right sign. Within one oxidation state, the 564 changes were off by 118% of their measured mean size, and 85% of the 363 of a power of ten or more had the right sign. The check of ωB97M-V, whose marks were 2 powers of ten, 50% and 85%, was missed. For the 29 with this case's charges, the mean error was +2.8, with a standard deviation of 2.9. Too few have this ion or this ligand to give an error for those.", "pKa": {"ωB97M-V": 6.6, "PBE0-D3(BJ)": 9.5, "r²SCAN-D4": 8.2, "LC-ωPBE-D3(BJ)": 9.2, "CCSD(T)": 9.7}, "agreement": "The 5 methods agree in sign, and span 3.1, or 47% of ωB97M-V's value. They share the structures and the model of the water, whose errors aren't in that spread.", "in_another_continuum": {"ωB97M-V in C-PCM": 7.9}}], "free_energy's_parts_kJ_per_mol": {"ωB97M-V energy in a vacuum": 1667.7, "ωB97M-V SMD solvation": -470.5, "the protons' cited hydration": -1112.5, "B3LYP-D4 nuclear motion, with spin and symmetry": -47.1, "total with no outer waters": 37.5, "ωB97M-V change to the model with outer waters": -2.6, "total with 12 outer waters": 34.9}, "species": [{"species": "[TaO(C₃H₂O₄)(OH)₂(H₂O)]⁻", "spin": "singlet", "coordination_number": 6, "shape": "distorted octahedral", "opposite_each_other": ["H₂O and O", "OH and carboxyl O of C₃H₂O₄", "OH and carboxyl O of C₃H₂O₄"], "bonds_to_the_centre": [{"donor": "carboxyl O of C₃H₂O₄", "B3LYP-D4_lengths_Å": [2.101, 2.104], "ωB97M-V_bond_orders": [0.48, 0.48]}, {"donor": "O", "B3LYP-D4_lengths_Å": [1.764], "ωB97M-V_bond_orders": [1.73]}, {"donor": "OH", "B3LYP-D4_lengths_Å": [1.965, 1.966], "ωB97M-V_bond_orders": [0.81, 0.82]}, {"donor": "H₂O", "B3LYP-D4_lengths_Å": [2.427], "ωB97M-V_bond_orders": [0.19]}], "ωB97M-V_charges_e": {"Ta": 1.89, "C₃H₂O₄": -1.33, "OH, on average": -0.45, "H₂O": 0.13, "O": -0.79}, "most_positive_proton": {"on": "O", "ωB97M-V_charge_e": 0.433, "B3LYP-D4_bond_length_Å": 0.971}, "ωB97M-V_levels_eV": {"highest filled": -10.079, "lowest empty": 0.752}, "ωB97M-V_dipole_D": 9.69, "ωB97M-V_SMD_solvation_energy_kJ_per_mol": -327.6, "CCSD_T1_diagnostic": 0.0189, "B3LYP-D4_zero_point_energy_kJ_per_mol": 279.6, "symmetry_number": 1, "searched": {"relaxations by the learned potential": 1320, "constitutions ranked by DFT": 134, "forms that DFT began to relax": 28}, "other_forms": [{"form": "[Ta(C₃H₂O₄)(OH)₄]⁻", "spin": "singlet", "shape": "octahedral", "donors": {"carboxyl O of C₃H₂O₄": 2, "OH": 4}, "free_energy_above_it_with_no_outer_waters_kJ_per_mol": {"ωB97M-V": -4.6, "PBE0-D3(BJ)": -4.9, "r²SCAN-D4": -8.3, "LC-ωPBE-D3(BJ)": -7.3}}, {"form": "[TaO(C₃H₂O₄)(OH)₂]⁻", "spin": "singlet", "shape": "square pyramidal", "donors": {"carboxyl O of C₃H₂O₄": 2, "OH": 2, "O": 1}, "free_energy_above_it_with_no_outer_waters_kJ_per_mol": {"ωB97M-V": 13.4, "PBE0-D3(BJ)": 6.6, "r²SCAN-D4": 12.9, "LC-ωPBE-D3(BJ)": 9.4}}], "B3LYP-D4_harmonic_wavenumbers_cm⁻¹": "69i 43 52 84 102 132 145 156 178 185 214 237 246 249 251 273 318 333 352 400 449 493 540 556 578 611 648 668 717 805 888 966 971 985 1169 1294 1314 1387 1397 1572 1639 1667 3042 3163 3750 3808 3816 3828", "B3LYP-D4_atoms_Å": "Ta 0.000 0.000 0.000; O 1.601 -0.744 -1.146; C 2.117 -1.910 -1.390; O 3.027 -2.070 -2.206; C 1.584 -3.088 -0.591; C 0.075 -3.141 -0.415; O -0.532 -2.027 -0.147; O -0.524 -4.216 -0.495; H 2.008 -2.987 0.426; H 1.948 -4.029 -1.018; O 0.587 1.802 -0.521; O -1.894 0.382 0.360; O -0.949 -0.044 -2.233; O 0.704 -0.040 1.618; H 0.437 2.110 -1.427; H -2.211 0.413 1.274; H -1.664 0.591 -2.399; H -0.316 0.081 -2.958", "forms_compared_with_outer_waters": {"about": "Each is from its own search, and as DFT left it. Their free energies are by ωB97M-V and the learned potential's vibrations, and are unsure by about 10 kJ/mol. ", "forms": [{"form": "[TaO(C₃H₂O₄)(OH)₂(H₂O)]⁻", "spin": "singlet", "shape": "octahedral", "donors": {"carboxyl O of C₃H₂O₄": 2, "OH": 2, "H₂O": 1, "O": 1}, "free_energy_kJ_per_mol": 0}, {"form": "[Ta(C₃H₂O₄)(OH)₄]⁻", "spin": "singlet", "shape": "octahedral", "donors": {"carboxyl O of C₃H₂O₄": 2, "OH": 4}, "free_energy_kJ_per_mol": 2}]}, "its_clusters_with_outer_waters": [{"hydrogen_bonds_given_to_the_outer_waters": 4, "hydrogen_bonds_taken_from_them": 8, "ωB97M-V_charge_on_them_e": -0.2, "B3LYP-D4_bonds_to_the_centre_Å": {"carboxyl O of C₃H₂O₄": [2.093, 2.104], "O": [1.775], "OH": [1.959, 1.97], "H₂O": [2.378]}, "ωB97M-V_chemical_potential_less_that_with_no_outer_waters_kJ_per_mol": -13.7}], "the_first_cluster's_B3LYP-D4_atoms_Å": "Ta 0.000 0.000 0.000; O 1.655 -0.988 -0.844; C 2.203 -2.148 -0.748; O 3.069 -2.526 -1.556; C 1.806 -3.041 0.411; C 0.330 -3.057 0.773; O -0.331 -1.952 0.678; O -0.191 -4.105 1.174; H 2.332 -2.642 1.298; H 2.162 -4.063 0.244; O 0.370 1.544 -1.148; O -1.902 0.378 0.345; O -0.926 -0.990 -1.953; O 0.771 0.621 1.473; H 0.005 1.628 -2.060; H -2.100 1.135 0.958; H -1.718 -0.456 -2.203; H -0.326 -0.933 -2.755; O -0.858 1.798 -3.625; H -1.737 1.524 -3.279; H -0.974 2.693 -3.978; O -4.986 -1.121 -1.947; H -4.641 -1.333 -1.039; H -4.758 -1.894 -2.486; O 4.230 -5.045 -1.462; H 4.889 -5.035 -2.171; H 3.821 -4.150 -1.490; O -2.011 -3.549 -2.245; H -2.705 -3.434 -2.912; H -1.620 -2.653 -2.131; O -0.347 3.806 0.267; H -0.696 4.457 -0.360; H -0.068 3.037 -0.288; O -3.025 0.796 -2.199; H -3.788 0.169 -2.230; H -2.774 0.831 -1.249; O 0.484 -0.618 -4.172; H 0.204 0.319 -4.188; H 1.462 -0.618 -4.032; O 1.665 -1.011 3.512; H 1.578 -0.503 4.331; H 1.339 -0.405 2.805; O -3.931 -1.515 0.528; H -3.175 -0.884 0.497; H -3.525 -2.416 0.531; O -2.879 -4.068 0.332; H -2.641 -3.956 -0.619; H -2.004 -4.101 0.776; O -2.243 2.606 1.853; H -1.607 3.131 1.304; H -3.106 3.024 1.714; O 3.193 -0.792 -3.705; H 3.219 -1.422 -2.944; H 3.660 -1.243 -4.424"}, {"species": "[TaO(C₃H₂O₄)(OH)₃]²⁻", "spin": "singlet", "coordination_number": 6, "shape": "distorted octahedral", "opposite_each_other": ["O and carboxyl O of C₃H₂O₄", "OH and OH", "OH and carboxyl O of C₃H₂O₄"], "bonds_to_the_centre": [{"donor": "carboxyl O of C₃H₂O₄", "B3LYP-D4_lengths_Å": [2.138, 2.252], "ωB97M-V_bond_orders": [0.44, 0.3]}, {"donor": "O", "B3LYP-D4_lengths_Å": [1.785], "ωB97M-V_bond_orders": [1.64]}, {"donor": "OH", "B3LYP-D4_lengths_Å": [1.984, 2.019, 2.023], "ωB97M-V_bond_orders": [0.77, 0.71, 0.68]}], "ωB97M-V_charges_e": {"Ta": 1.87, "C₃H₂O₄": -1.48, "OH, on average": -0.51, "O": -0.85}, "most_positive_proton": {"on": "O", "ωB97M-V_charge_e": 0.395, "B3LYP-D4_bond_length_Å": 0.968}, "ωB97M-V_levels_eV": {"highest filled": -9.802, "lowest empty": 0.892}, "ωB97M-V_dipole_D": 4.9, "ωB97M-V_SMD_solvation_energy_kJ_per_mol": -798.2, "CCSD_T1_diagnostic": 0.0192, "B3LYP-D4_zero_point_energy_kJ_per_mol": 248.1, "symmetry_number": 1, "searched": {"relaxations by the learned potential": 440, "constitutions ranked by DFT": 51, "forms that DFT began to relax": 18}, "other_forms": [{"form": "[Ta(C₃H₂O₄)(OH)₅]²⁻", "spin": "singlet", "shape": "octahedral", "donors": {"carboxyl O of C₃H₂O₄": 1, "OH": 5}, "free_energy_above_it_with_no_outer_waters_kJ_per_mol": {"ωB97M-V": 29.0, "PBE0-D3(BJ)": 28.0, "r²SCAN-D4": 22.1, "LC-ωPBE-D3(BJ)": 31.4}}, {"form": "[TaO(C₃H₂O₄)(OH)₃(H₂O)]²⁻", "spin": "singlet", "shape": "octahedral", "donors": {"carboxyl O of C₃H₂O₄": 1, "OH": 3, "O": 1, "H₂O": 1}, "free_energy_above_it_with_no_outer_waters_kJ_per_mol": {"ωB97M-V": 29.6, "PBE0-D3(BJ)": 26.0, "r²SCAN-D4": 21.4, "LC-ωPBE-D3(BJ)": 33.2}}], "B3LYP-D4_harmonic_wavenumbers_cm⁻¹": "44 64 90 92 144 153 165 177 194 204 227 235 247 258 280 291 312 404 442 485 510 549 568 621 624 645 654 716 806 853 958 969 982 1171 1294 1348 1390 1428 1603 1628 3050 3158 3812 3820 3822", "B3LYP-D4_atoms_Å": "Ta 0.000 0.000 0.000; O -0.027 -1.762 -4.050; C -0.218 -1.638 -2.827; O 0.261 -0.673 -2.134; C -1.029 -2.708 -2.098; C -2.043 -2.220 -1.070; O -1.676 -1.306 -0.237; O -3.171 -2.732 -1.036; H -0.297 -3.320 -1.541; H -1.528 -3.358 -2.824; O 1.056 -1.695 0.323; O -1.214 1.363 -0.864; O -0.357 0.438 1.693; O 1.632 1.095 -0.275; H 1.145 -1.953 1.251; H -1.352 1.294 -1.819; H 2.080 1.041 -1.132", "its_clusters_with_outer_waters": [{"hydrogen_bonds_given_to_the_outer_waters": 3, "hydrogen_bonds_taken_from_them": 8, "ωB97M-V_charge_on_them_e": -0.41, "B3LYP-D4_bonds_to_the_centre_Å": {"carboxyl O of C₃H₂O₄": [2.123, 2.201], "O": [1.805], "OH": [1.991, 2.0, 2.02]}, "ωB97M-V_chemical_potential_less_that_with_no_outer_waters_kJ_per_mol": -23.4}], "the_first_cluster's_B3LYP-D4_atoms_Å": "Ta 0.000 0.000 0.000; O -0.630 -1.229 -4.140; C -0.641 -1.313 -2.895; O -0.005 -0.506 -2.142; C -1.407 -2.449 -2.228; C -2.205 -2.089 -0.982; O -1.693 -1.275 -0.126; O -3.314 -2.617 -0.797; H -0.645 -3.180 -1.901; H -2.058 -2.947 -2.953; O 1.078 -1.707 0.082; O -1.219 1.453 -0.632; O -0.157 0.340 1.765; O 1.643 1.058 -0.380; H 1.613 -1.828 0.900; H -1.146 1.776 -1.560; H 2.098 0.949 -1.249; O -1.898 3.825 0.464; H -1.736 2.914 0.100; H -1.324 4.377 -0.103; O -0.145 3.037 2.513; H -0.147 2.071 2.313; H -0.830 3.397 1.904; O 2.925 0.537 -2.764; H 2.951 -0.435 -2.554; H 3.849 0.817 -2.846; O 2.733 -2.060 -2.008; H 3.545 -2.453 -1.655; H 2.126 -1.962 -1.220; O -4.458 -4.409 -2.548; H -5.288 -4.661 -2.116; H -4.040 -3.765 -1.927; O 0.162 4.726 -1.348; H 0.815 4.382 -0.681; H 0.500 5.589 -1.628; O 3.700 0.549 1.364; H 2.953 0.759 0.750; H 3.718 1.286 1.992; O -0.829 2.722 -3.065; H -0.160 2.234 -3.598; H -0.353 3.439 -2.594; O 1.779 3.615 0.533; H 1.178 3.519 1.307; H 1.792 2.698 0.160; O 2.704 -1.839 2.383; H 2.023 -1.567 3.039; H 3.121 -0.991 2.102; O 0.887 1.117 -4.619; H 1.656 0.951 -4.031; H 0.348 0.297 -4.525; O 0.599 -0.939 3.984; H 0.273 -0.415 3.201; H 0.868 -0.276 4.637"}], "run_times": ["a search by a learned potential (OrbMol-v2, with a cheap continuum), with single points by B3LYP-D4 in C-PCM water in PySCF (24 atoms): 325 s on 16 vCPUs (AMD EPYC).", "relaxation of the likeliest forms by B3LYP-D4 in C-PCM water, in PySCF, 7 runs (20 to 23 atoms): 369 to 920 s each on 8 vCPUs (AMD EPYC, Intel Xeon).", "a search by a learned potential (OrbMol-v2, with a cheap continuum), with single points and forces by B3LYP-D4 in C-PCM water in PySCF, 3 runs (23 to 24 atoms): 499 to 661 s each on 16 vCPUs (AMD EPYC, Intel Xeon).", "a search by a learned potential (OrbMol-v2, with a cheap continuum and a closed-shell stand-in for the centre), with single points by B3LYP-D4 in C-PCM water in PySCF (24 atoms): 297 s on 16 vCPUs (AMD EPYC).", "a search by a learned potential (OrbMol-v2, with a cheap continuum and a closed-shell stand-in for the centre), with single points and forces by B3LYP-D4 in C-PCM water in PySCF, 3 runs (23 to 24 atoms): 371 to 528 s each on 16 vCPUs (AMD EPYC).", "a search by a learned potential (OrbMol-v2, with a cheap continuum), with single points by B3LYP-D4 in C-PCM water in PySCF (3 atoms): 18 s on 8 vCPUs (AMD EPYC).", "relaxation of the likeliest forms by B3LYP-D4 in C-PCM water, in PySCF (3 atoms): 17 s on 4 vCPUs (AMD EPYC).", "vibrations by B3LYP-D4 in C-PCM water, in PySCF (3 atoms): 5 s on 4 vCPUs (AMD EPYC).", "def2-TZVPD single points in PySCF, in four functionals in SMD water, and in ωB97M-V also in C-PCM and a vacuum, 19 runs (3 to 21 atoms): 11 to 1,229 s each on 4 vCPUs (AMD EPYC, Intel Xeon).", "vibrations by B3LYP-D4 in C-PCM water, in PySCF, 6 runs (15 to 20 atoms): 235 to 585 s each on 16 vCPUs (AMD EPYC, Intel Xeon).", "a search for forms with more bound waters by a learned potential (OrbMol-v2, with a cheap continuum), with single points by B3LYP-D4 in C-PCM water in PySCF, 2 runs (20 to 21 atoms): 67 to 82 s each on 8 vCPUs (AMD EPYC).", "a search of outer waters by a learned potential (OrbMol-v2, with a cheap continuum), 3 runs (53 to 54 atoms): 974 to 1,200 s each on 32 vCPUs (AMD EPYC).", "relaxation with outer waters by B3LYP-D4 in C-PCM water, in PySCF, 6 runs (53 to 54 atoms): 770 to 1,822 s each on 16 vCPUs (AMD EPYC, Intel Xeon).", "a search of outer waters by a learned potential (OrbMol-v2, with a cheap continuum), with a closed-shell stand-in for the centre, 3 runs (53 to 54 atoms): 1,352 to 1,623 s each on 32 vCPUs (AMD EPYC).", "def2-TZVPD single points in PySCF, in three functionals in SMD water, 3 runs (53 to 54 atoms): 894 to 1,050 s each on 32 vCPUs (AMD EPYC, Intel Xeon).", "vibrations with outer waters by B3LYP-D4 in C-PCM water, in PySCF, 5 runs (53 to 54 atoms): 1,475 to 3,783 s each on 32 vCPUs (AMD EPYC, Intel Xeon)."]}